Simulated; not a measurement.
{"formula": "Hf3CAs", "space_group": "Cmcm", "property": "optical response and colour of a metal", "method": {"name": "r²SCAN", "program": "dft", "known_error": "In our tests on 21 metals, its reflectance near 633 nm missed the measured one by 4 percentage points in the median, but by 19 to 28 in copper, TiN and AuAl₂, and in an earlier test by 38 in VN."}, "notes": ["The spectrum is that of independent particles, without local fields or spin–orbit coupling. The free electrons' damping isn't calculated, but taken as 0.1 eV. The transitions between bands are smeared by 0.1 eV, and their lifetimes, which would smooth peaks and dips, are left out.", "A reflectance is a flat surface's at normal incidence, and the colour is that of its mirror reflection in daylight. They and ε are means over polarisations. The film is free-standing and has that mean ε, and the sunlight is AM1.5G. The sphere is far smaller than the wavelength, and a value for a range is a mean over photon energy.", "The lowest plasmon is taken as the first energy at which ε₁ rises through zero with an ε₂ under 2, or under 5 if that zero is sharp. The strongest peak of energy loss can lie far higher. Over 8 eV ε₁ often grazes zero, so the plasmon can be many eV wide, and another zero could have counted. Its energy hasn't been tested against measurement."], "values": {"unscreened_plasma_energy_of_free_electrons_eV": 3.35, "least_unscreened_plasma_energy_over_polarisations_eV": 2.79, "polarisation_of_plasmon_and_onset": "along a", "lowest_plasmon_eV": 19.93, "interband_onset_eV": null, "reflectance_percent": {"450 nm": 43, "550 nm": 49, "633 nm": 52, "650 nm": 52}, "permittivity_at_633_nm": {"ε1": 1.8, "ε2": 20}, "interband_ε2": {"0.5 eV": 34, "0.75 eV": 31, "1 eV": 31, "1.25 eV": 26, "1.5 eV": 25, "2 eV": 19, "3 eV": 12, "5 eV": 9.1}, "colour_CIELAB": {"L*": 75, "a*": 1, "b*": 6, "C*": 6}, "sunlight_absorbed_by_an_opaque_piece_percent": 48, "daylight_through_a_10_nm_film_percent": 27, "width_of_hyperbolic_range_eV": 0.0, "absorption_of_a_small_sphere_in_water_um2_per_um3": {"400 to 700 nm": 16, "700 to 1350 nm": 5.2}, "mean_interband_ε2_from_800_to_2500_nm": 29}, "structure": {"cell": {"a": 3.451, "b": 11.051, "c": 8.657}, "sites": [["Hf", "4c", 0, 0.058, 0.25], ["Hf", "8f", 0, 0.3694, 0.0562], ["C", "4a", 0, 0, 0], ["As", "4c", 0, 0.7457, 0.25]], "relaxed_in": "r²SCAN", "starting_structure": "a calculated one from the Alexandria database"}, "ground_state": {"method": "r²SCAN", "program": "dft", "energy_above_hull_meV_per_atom": 0, "magnetic_order": "none"}, "notes_on_the_results": {"notes": ["The free electrons' plasma energy is 3.35 eV (4.2 along a, 2.8 along b and 2.8 along c). The plasmon is given for light polarised along a, where the crystal conducts best. That polarisation's ε₁ first rises through zero at 1.12 eV, but with an ε₂ of 22 that is too damped to count as a plasmon. The lowest zero that is sharp, or has little loss, is the plasmon at 19.93 eV.", "For light polarised along a, the ε₂ of the transitions between bands is already over 1 at 0.3 eV, the lowest energy that is looked at, so no onset is given. A clear window, in which it stays under 1 just above the plasmon, is looked for only where the plasmon lies under 5 eV.", "At 633 nm, depending on the polarisation, it reflects 52% along a, 54% along b and 49% along c, a contrast of 4 points by the unrounded values.", "The absorption of a small sphere of it in water has no strong, clear peak between 0.5 and 5 eV, but rises to 43 μm² per μm³ by 5 eV. The sphere's plasmon needs ε₁ near −3.5 and a small ε₂.", "From 0.43 eV to 1.11 eV, ε₁ is negative for one polarisation and positive for another, and that is the widest of several such stretches. But to count as hyperbolic it has to be larger in size than ε₂ in both, and no such range is 0.05 eV wide. Within that stretch it comes nearest at 0.67 eV, where ε is −15 + 32i along a, 16 + 33i along b and 9.6 + 39i along c."]}, "run_times": {"this_property": ["r²SCAN single point with independent-particle optics (10 atoms, 432 k-points, 216-point k-mesh for the optics, 178 bands, k·p interpolation between the k-points): 2.1 min on 4 vCPUs (AMD EPYC)."]}}